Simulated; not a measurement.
{"formula": "TaPd6In", "space_group": "P4/mmm", "property": "relaxed structure and formation energy", "method": {"name": "r²SCAN", "program": "dft", "known_error": "On alloys and other crystals with few anions or none in our tests, it missed measured formation enthalpies by 0.05 eV per atom and volumes by 1.5% on average. Its competing phases and elements may have used one too. Put on one zero, their energies agreed within 0.13 meV per atom in nine of ten, but about one magnetic run in fifty ended in another state."}, "notes": ["A learned potential took the relaxation's first steps, and DFT finished it. No distortion of lower symmetry was looked for, except any that an order of spins or orbitals brings, so the crystal may be unstable against one.", "The values with spin–orbit coupling rest on a further run, with no atom moved. All the others leave it out.", "The hull is built from a list of measured and predicted phases of these elements, in the same method. Most of those were relaxed by a learned potential and then loosely by DFT, which in a few left the potential's cell as it was.", "In our tests the cohesive energies of 22 transition metals missed by 0.4 eV per atom on average, and a compound carries its elements' errors in proportion.", "The states at the Fermi level are averaged over about 0.1 eV.", "A label such as Pd1 counts that element's sites, in the structure's order.", "The formation energy is relative to bcc Ta, fcc Pd (ferromagnetic in r²SCAN, unlike the real metal; the moments lower that metal by about 10 meV per Pd atom) and tetragonal In.", "Our list of phases has no other structure of this formula, so none was compared."], "values": {"formation_energy_eV_per_atom": -0.538, "energy_above_hull_meV_per_atom": 0, "cohesive_energy_eV_per_atom": 4.91, "band_gap_eV": 0.0, "states_at_fermi_level_per_eV_per_atom": 0.12, "unenhanced_sommerfeld_coefficient_mJ_per_K2_per_mol_of_atoms": 0.28, "density_g_per_cm3": 12.46, "volume_Å3_per_atom": 15.56, "magnetic_order": "none", "formation_energy_with_spin_orbit_eV_per_atom": -0.537, "band_gap_with_spin_orbit_eV": 0.0, "states_at_fermi_level_with_spin_orbit_per_eV_per_atom": 0.12, "dimensions_of_bonding": 3, "is_polar": false, "nearest_neighbours_Å": {"Pd–Pd": 2.74, "Ta–Pd": 2.74, "Pd–In": 2.8}, "neighbours": {"Ta": "12 Pd (8 at 2.74 and 4 at 2.80 Å) [cuboctahedron]", "Pd1": "8 Pd at 2.74 Å and 4 Ta at 2.80 Å [cuboctahedron]", "Pd2": "4 In at 2.80 Å and 8 Pd at 2.87 Å [cuboctahedron]", "Pd3": "2 Ta at 2.74 Å, 8 Pd (2 at 2.74, 4 at 2.80 and 2 at 2.87 Å) and 2 In at 2.87 Å [cuboctahedron]", "In": "12 Pd (4 at 2.80 and 8 at 2.87 Å) [cuboctahedron]"}, "shortest_distances_of_other_pairs_Å": {"Ta–Ta": 3.96, "In–In": 3.96, "Ta–In": 3.97}, "lowest_mixture_of_other_formulas": [{"formula": "TaPd9In2", "space_group": "P4/mmm", "share_of_atoms": 0.75, "formation_energy_eV_per_atom": -0.531, "structure_is_from": "Alexandria"}, {"formula": "TaPd3", "space_group": "I4/mmm", "share_of_atoms": 0.25, "formation_energy_eV_per_atom": -0.481, "structure_is_from": "the Materials Project"}], "energy_above_that_mixture_meV_per_atom": -20}, "structure": {"cell": {"a": 3.959, "c": 7.945}, "sites": [["Ta", "1a", 0, 0, 0], ["Pd", "1c", 0.5, 0.5, 0], ["Pd", "1d", 0.5, 0.5, 0.5], ["Pd", "4i", 0, 0.5, 0.238], ["In", "1b", 0, 0, 0.5]], "relaxed_in": "r²SCAN", "before_relaxation": {"source": "a calculated one from the Alexandria database", "space_group": "P4/mmm", "cell": {"a": 3.999, "c": 8.013}, "sites": [["Ta", "1a", 0, 0, 0], ["Pd", "1c", 0.5, 0.5, 0], ["Pd", "1d", 0.5, 0.5, 0.5], ["Pd", "4i", 0, 0.5, 0.2376], ["In", "1b", 0, 0, 0.5]]}}, "notes_on_the_results": {"notes": ["The relaxed crystal is itself among the listed phases, one from Alexandria.", "No lower state came from starting with parallel spins."]}, "run_times": {"relaxation_and_ground_state": ["The learned potential PET-MAD, first guess at the structure, which DFT may not use (8 atoms): 13 s on 4 vCPUs (AMD EPYC).", "r²SCAN single point, 5 runs (8 atoms): from 5 s (64 k-points, spin-polarised) to 17 s (810 k-points) on 4 vCPUs (AMD EPYC), summing to 47 s.", "r²SCAN relaxation (8 atoms, 294 k-points, 5 steps): 8 s on 4 vCPUs (AMD EPYC).", "r²SCAN single point with band energies (8 atoms, 384 k-points, bands at 178 k-points): 10 s on 4 vCPUs (AMD EPYC).", "r²SCAN single point with density of states (8 atoms, 144 k-points, 1,152-point k-mesh for the density of states): 7 s on 4 vCPUs (AMD EPYC).", "r²SCAN+SOC single point with density of states (8 atoms, 144 k-points, 1,152-point k-mesh for the density of states): 19 s on 16 vCPUs (AMD EPYC).", "Together these used 11 vCPU-minutes."]}}